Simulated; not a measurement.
{"formula": "ZrSn(PO4)2", "space_group": "C2/m", "property": "core-level binding energy in X-ray photoemission", "of": {"line": "Zr 3d5/2"}, "method": {"name": "HSE06 without the valence electrons' spin–orbit coupling, with a core electron taken out of one atom in a supercell of 48 atoms, and the valence electrons relaxed (ΔSCF)", "program": "dft", "known_error": "In our tests without moments, this calculation in HSE06 put 15 measured lines of elements past Ti too low by 0.4 to 2.8 eV, so only differences between one element's crystals should be set against measurements."}, "notes": ["The hole leaves the supercell charged. The DFT code adds 0.68 eV for its periodic images, with the electrons' permittivity of 3.3 to 3.7 that it gives in r²SCAN.", "Counted from the valence band's top, an energy tells as much of that top as of the atom's charge, and a spectrum that is counted from the Fermi level would lie higher.", "The energies are the calculation's own, with no measured line to set their scale. In the supercell, the DFT code's search for a lower state of the electrons was off. Satellites, vibrations and surfaces are left out.", "The remaining notes are on the crystal's structure and ground state.", "The gap in r²SCAN is typically 20 to 30% too narrow, by our tests."], "structure": {"cell": {"a": 8.357, "b": 5.371, "c": 7.499, "beta": 89.8}, "sites": [["Zr", "2a", 0, 0, 0], ["Sn", "2c", 0, 0, 0.5], ["P", "4i", 0.356, 0, 0.77], ["O", "4i", 0.2334, 0, 0.923], ["O", "4i", 0.2837, 0, 0.5866], ["O", "8j", 0.0373, 0.2647, 0.2038]], "relaxed_in": "r²SCAN", "starting_structure": "a calculated one from the Alexandria database"}, "values": {"binding_energy_from_the_valence_band_top_eV": 179.7, "counted_from": "the valence band's top"}, "ground_state": {"method": "r²SCAN", "program": "dft", "energy_above_hull_meV_per_atom": 59, "magnetic_order": "none"}, "notes_on_the_results": {"notes": ["The same calculation in plain r²SCAN gives 181.28 eV. Part of that difference is the core's own, and alike in all of the element's crystals."]}, "run_times": {"this_property": ["HSE06 single point (12 atoms, 36 k-points): 30 s on 16 vCPUs (Intel Xeon).", "r²SCAN DFPT permittivity and Born charges with their ground state (12 atoms, 48 k-points, further k-points of its own for the field's response): 15 s on 16 vCPUs (AMD EPYC).", "pydefect, image-charge correction: 1 s on 4 vCPUs (Intel Xeon).", "HSE06 ΔSCF core-level binding energy from a ground state and a spin-polarised core-hole run (48 atoms, 9 k-points): 9.3 min on 16 vCPUs (Intel Xeon).", "r²SCAN single point (12 atoms, 36 k-points): 7 s on 4 vCPUs (Intel Xeon).", "r²SCAN ΔSCF core-level binding energy from a ground state and a spin-polarised core-hole run (48 atoms, 9 k-points): 73 s on 16 vCPUs (Intel Xeon).", "Together these used 3.0 vCPU-hours."]}}